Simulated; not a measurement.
{"material": "amorphous Hf₄₄La₂₉Zr₂₇ oxide", "family": "amorphous high-κ oxides", "design": {"base": "Hf", "second": "Zr", "second_percent": 27, "third": "La", "third_percent": 29, "fourth": null, "fourth_percent": 0, "nitrogen": 0}, "nominal_atomic_percent": {"Hf": 15.41, "La": 10.16, "O": 64.97, "Zr": 9.46}, "method": "One cell of this glass, which learned potentials quenched from the melt and DFT then relaxed. One cell's values scatter about the glass's. Springs kept the hot anions from pairing. So fast a quench leaves more disorder than a real glass has, and the composition may really crystallise or unmix. VASP then calculated the cells in r²SCAN+rVV10 at one k-point, without spin. A cell counts as relaxed if no force is over 0.15 eV/Å. A learned potential proposes how the ions follow a strain or a field, and directions in which it slides are pinned. That can leave one cell's modulus a fifth too high. The moduli are Voigt's averages, an upper bound. Neighbours are counted within 1.32 times the cation's usual distance to its three nearest anions, and their means are over the cations. The mean bond length averages each kind of bond's median. The formation energy is from the elements' crystals and molecules, whose runs had their own cutoff and k-meshes, with no correction. The electrons' responses are plain r²SCAN's. The spectrum is of independent electrons on a finer mesh, with the empty bands raised by HSE06's shift. Tauc's line is fitted where α is 30,000 to 200,000 per cm, and no gap is given where it ends well below the cells' lowest transitions. The index is at 633 nm, from ε∞ in a finite field, with that spectrum's dispersion.", "check_against_measurements": {"summary": "Against measurements on dense films and bulk glasses of oxides and oxynitrides, this method's mean error, and its root-mean-square error in a change, were: density 1% low and 5% (45 cases); Young's modulus 18% low and 21% (29 cases); index 1% high and 3% (34 cases); dielectric constant κ 3% low and 37% (76 cases); Tauc gap 13% low and 23% (31 cases, and 1 with no value). Over amorphous materials of all sorts, they were 1% high and 2% for 50 bond lengths, and 1% high and 13% for 53 coordination numbers. No formation energy or thermal conductivity was compared.", "properties": {"density": {"bar": "met", "least_change_taken_as_resolved": "12%"}, "Young's modulus": {"bar": "missed, with an error in a change of 21% (23% among films), against a bar of 11% and 64% for predicting no change", "least_change_taken_as_resolved": "26%"}, "refractive index": {"bar": "missed, with an error in a change of 4.1% among films, against a bar of 3.5% and 19% for predicting no change", "least_change_taken_as_resolved": "7%"}, "dielectric constant κ": {"bar": "missed, with an error in a change of 37% (45% among films), against a bar of 15% and 90% for predicting no change", "least_change_taken_as_resolved": "57%"}, "Tauc gap": {"bar": "missed, with an error in a change of 23%, against a bar of 9% and 39% for predicting no change", "least_change_taken_as_resolved": "26%"}, "mean bond length": {"bar": "missed, with an error in a change of 2.7% among films, against a bar of 2% and 22% for predicting no change", "least_change_taken_as_resolved": "4%"}, "mean coordination number": {"bar": "missed, with an error in a change of 13% (15% among films), against a bar of 10% and 69% for predicting no change", "least_change_taken_as_resolved": "17%"}}}, "atoms_in_the_cell": {"Hf": 15, "La": 10, "O": 63, "Zr": 9}, "density_g_per_cm3": 7.36, "youngs_modulus_gpa": 118.431, "mean_coordination": 6.647, "mean_bond_length_angstrom": 2.238, "formation_energy_ev_per_atom": -3.753, "static_dielectric_constant": 20.296, "refractive_index": 2.088, "tauc_gap_ev": 5.457, "bulk_modulus_gpa": 90.942, "shear_modulus_gpa": 46.156, "electronic_dielectric_constant": 4.231, "hse06_gap_between_levels_at_gamma_ev": 5.475, "failures": [], "structure_from_the_learned_potential": {"cubic_cell_side_angstrom": 11.019, "positions_angstrom": {"Hf": [[6.24, 10.238, 8.429], [3.756, 0.878, 10.812], [5.302, 0.43, 2.498], [7.948, 6.628, 4.543], [7.191, 9.071, 1.311], [3.646, 4.99, 7.054], [2.424, 6.003, 3.644], [9.518, 1.344, 8.001], [10.352, 9.768, 10.805], [8.704, 6.755, 10.561], [4.57, 1.945, 7.65], [6.571, 7.297, 7.322], [1.897, 10.023, 8.918], [10.821, 8.274, 4.145], [2.268, 8.112, 6.343]], "La": [[9.567, 1.041, 2.357], [7.298, 4.311, 8.357], [10.684, 3.879, 5.683], [0.872, 6.489, 9.326], [4.912, 7.245, 10.15], [7.707, 10.203, 5.074], [10.425, 5.237, 2.386], [2.38, 9.016, 1.433], [6.879, 3.21, 4.678], [2.251, 2.28, 2.909]], "O": [[3.554, 8.757, 4.896], [3.406, 0.223, 1.732], [9.463, 7.1, 3.3], [2.774, 4.632, 2.073], [9.145, 0.368, 0.042], [0.353, 10.452, 1.344], [9.068, 8.496, 0.711], [5.443, 10.265, 4.22], [4.432, 1.598, 3.898], [2.833, 6.707, 7.662], [1.077, 4.434, 3.924], [8.838, 4.718, 4.264], [8.729, 2.866, 6.987], [6.634, 9.893, 10.42], [3.671, 5.535, 5.149], [0.6, 9.362, 5.757], [0.917, 8.379, 7.915], [1.137, 6.914, 5.161], [9.722, 8.087, 9.255], [2.071, 0.197, 4.347], [3.577, 3.47, 8.716], [10.682, 2.34, 9.304], [3.761, 7.176, 2.626], [7.289, 0.084, 1.806], [10.071, 10.227, 3.913], [3.41, 9.909, 10.311], [9.404, 5.172, 9.132], [0.315, 1.794, 6.869], [7.793, 0.568, 8.667], [2.82, 6.41, 10.662], [10.582, 5.96, 0.199], [6.777, 7.159, 0.671], [7.248, 6.68, 9.173], [9.334, 7.978, 5.703], [1.124, 8.77, 10.449], [8.336, 5.028, 0.748], [10.467, 3.085, 1.365], [5.098, 4.899, 0.088], [7.697, 9.105, 7.502], [11.012, 1.943, 4.08], [1.237, 4.163, 9.996], [5.178, 9.309, 1.86], [6.567, 3.335, 2.459], [5.294, 0.975, 9.324], [5.479, 3.424, 6.753], [3.114, 1.642, 6.451], [7.915, 1.286, 4.254], [2.881, 9.978, 7.145], [8.078, 2.813, 10.171], [10.857, 10.587, 8.868], [5.51, 0.269, 6.754], [1.053, 7.438, 2.711], [1.584, 4.306, 7.141], [5.477, 1.477, 0.72], [2.444, 0.999, 9.126], [6.32, 7.833, 5.413], [7.609, 5.755, 6.416], [5.241, 5.828, 7.971], [9.571, 10.87, 6.567], [2.751, 2.446, 0.51], [5.196, 8.553, 8.21], [7.33, 8.562, 3.268], [6.359, 6.066, 3.375]], "Zr": [[5.196, 8.133, 3.662], [9.983, 9.0, 7.425], [0.287, 0.364, 5.287], [7.247, 1.011, 10.706], [9.969, 3.783, 10.557], [3.806, 10.931, 5.372], [6.501, 5.044, 1.576], [3.089, 4.438, 0.128], [1.527, 2.763, 8.463]]}}, "structure_relaxed_by_dft": {"cubic_cell_side_angstrom": 10.997, "positions_angstrom": {"Hf": [[6.216, 10.219, 8.408], [3.761, 0.853, 10.814], [5.342, 0.501, 2.527], [7.936, 6.625, 4.517], [7.157, 9.055, 1.306], [3.648, 4.984, 7.065], [2.413, 6.01, 3.631], [9.487, 1.351, 7.994], [10.338, 9.743, 10.78], [8.682, 6.754, 10.557], [4.562, 1.939, 7.628], [6.567, 7.288, 7.302], [1.908, 9.982, 8.898], [10.79, 8.271, 4.145], [2.272, 8.051, 6.334]], "La": [[9.558, 1.023, 2.349], [7.294, 4.329, 8.335], [10.664, 3.889, 5.686], [0.874, 6.473, 9.319], [4.9, 7.246, 10.118], [7.667, 10.166, 5.075], [10.392, 5.216, 2.381], [2.405, 8.991, 1.432], [6.857, 3.218, 4.685], [2.247, 2.288, 2.9]], "O": [[3.512, 8.729, 4.852], [3.437, 0.236, 1.764], [9.448, 7.1, 3.27], [2.817, 4.614, 2.089], [9.152, 0.369, 0.021], [0.348, 10.405, 1.366], [9.038, 8.494, 0.71], [5.4, 10.243, 4.194], [4.437, 1.638, 3.929], [2.845, 6.699, 7.714], [1.085, 4.431, 3.904], [8.819, 4.714, 4.236], [8.69, 2.86, 6.949], [6.611, 9.861, 10.392], [3.64, 5.655, 5.191], [0.618, 9.348, 5.747], [0.913, 8.347, 7.886], [1.085, 6.886, 5.175], [9.701, 8.082, 9.253], [2.064, 0.212, 4.329], [3.572, 3.459, 8.707], [10.681, 2.312, 9.292], [3.762, 7.146, 2.583], [7.299, 0.084, 1.773], [10.04, 10.22, 3.922], [3.441, 9.858, 10.283], [9.422, 5.168, 9.101], [0.304, 1.799, 6.865], [7.784, 0.536, 8.649], [2.813, 6.407, 10.676], [10.551, 5.957, 0.214], [6.771, 7.134, 0.67], [7.249, 6.675, 9.149], [9.312, 7.977, 5.68], [1.13, 8.754, 10.428], [8.307, 4.991, 0.717], [10.435, 3.064, 1.365], [5.099, 4.872, 0.053], [7.684, 9.086, 7.486], [10.963, 1.957, 4.094], [1.234, 4.144, 9.989], [5.168, 9.284, 1.846], [6.523, 3.305, 2.439], [5.284, 0.976, 9.3], [5.418, 3.454, 6.716], [3.054, 1.624, 6.491], [7.802, 1.257, 4.195], [2.885, 9.929, 7.122], [8.091, 2.789, 10.09], [10.839, 10.557, 8.829], [5.502, 0.28, 6.727], [1.071, 7.422, 2.733], [1.584, 4.309, 7.137], [5.48, 1.47, 0.705], [2.429, 0.97, 9.138], [6.305, 7.824, 5.398], [7.613, 5.747, 6.393], [5.25, 5.82, 7.962], [9.543, 10.858, 6.555], [2.754, 2.432, 0.513], [5.178, 8.534, 8.168], [7.316, 8.534, 3.263], [6.34, 6.042, 3.365]], "Zr": [[5.177, 8.109, 3.646], [9.962, 8.99, 7.42], [0.28, 0.368, 5.283], [7.245, 1.002, 10.673], [9.977, 3.773, 10.527], [3.779, 10.894, 5.364], [6.473, 5.025, 1.56], [3.088, 4.428, 0.128], [1.532, 2.73, 8.435]]}}, "run_times": ["melt and quench on the learned potential PET-MAD-S 1.6 (with VASP's single points, to correct its pressure), 6 runs (97 to 100 atoms): 8,115 to 10,746 s each on 4 vCPUs (AMD EPYC).", "r²SCAN+rVV10 relaxation in VASP, 6 runs (97 to 100 atoms): 599 to 1,618 s each on 16 vCPUs (AMD EPYC, Intel Xeon).", "r²SCAN response to a field in VASP, 4 runs (97 to 100 atoms): 1,541 to 3,528 s each on 16 vCPUs (AMD EPYC, Intel Xeon).", "r²SCAN+rVV10 force constants in VASP, 4 runs (97 to 100 atoms): 793 to 1,301 s each on 16 vCPUs (AMD EPYC, Intel Xeon).", "r²SCAN+rVV10 elastic constants in VASP, 5 runs (97 to 100 atoms): 1,467 to 2,037 s each on 16 vCPUs (AMD EPYC, Intel Xeon).", "HSE06 levels in VASP, 4 runs (97 to 100 atoms): 359 to 1,013 s each on 16 vCPUs (AMD EPYC).", "r²SCAN optical spectrum in VASP, 4 runs (97 to 100 atoms): 719 to 1,561 s each on 16 vCPUs (AMD EPYC).", "r²SCAN+rVV10 elastic constants in VASP, with no result: 3,782 s on 16 vCPUs (AMD EPYC)."]}